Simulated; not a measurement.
{"material": "Re(0001) on MoSi₂(110) (molybdenum disilicide structure)", "family": "metal films on silicides and a germanide", "design": {"metal": "Re(0001)", "substrate": "MoSi2(110)"}, "interface": "Re(0001) on MoSi₂(110) (molybdenum disilicide structure)", "metal_structure": "hcp", "model": "A clean film on a clean face, at 0 K. It is strained to a common cell with at least six of its atoms to a layer, and never to a smaller one or a multiple of that, even where the two lattices match, so it usually meets the face at many different sites. The work of adhesion is the work to part them, or twice the metal's surface energy if that is less. The contact angle follows from it by the Young–Dupré equation.", "method": "r²SCAN+rVV10 with PAW at 450 eV, in the DFT code. The learned potential PET-MAD searched for the face's reconstruction and the film's placing, and DFT relaxed the lowest that it found, with the ceramic's lower half held and the film's outer layers rigid. There is no dipole correction. Each material's crystal and surface energy, and an insulator's band edges, were calculated once beforehand, and aren't among this design's timed runs.", "check_against_measurements": {"summary": "No measurement of wetting was found for these crystals, so the values are unchecked. On insulating oxides and halides, the same method's changes were 0.73 J/m² off, against 0.84 for predicting none.", "properties": {}}, "work_of_adhesion_J_per_m2": 5.24, "work_to_part_J_per_m2": 5.24, "work_to_part_before_sides_relax_J_per_m2": 5.68, "work_to_part_by_PET_MAD_J_per_m2": 4.63, "given_back_as_sides_relax_J_per_m2": {"film": 0.35, "ceramic": 0.1}, "contact_angle_degrees": 51, "metal_surface_energy_J_per_m2": 3.21, "ceramic_surface_energy_mean_of_both_faces_J_per_m2": 2.56, "first_layer_above_highest_ceramic_atom_angstrom": 2.18, "first_layer_to_nearest_ceramic_atom": {"Re–Mo": {"least_angstrom": 2.71, "mean_angstrom": 2.83, "film_atoms": 16, "film_atoms_near_the_least": 14, "near_means_within_angstrom": 0.35}, "Re–Si": {"least_angstrom": 2.44, "mean_angstrom": 2.59, "film_atoms": 16, "film_atoms_near_the_least": 15, "near_means_within_angstrom": 0.35}}, "in_the_top_angstrom_of_a_cell_of_the_bare_face": "2 Si and 1 Mo", "area_angstrom2": 105.9, "film_principal_strains": [0.0642, -0.0517], "angle_as_laid_between_film_shortest_in_plane_bond_and_face_shortest_repeat_degrees": 27.0, "k_mesh": [6, 1, 1], "crystals": ["MoSi₂ is indexed in I4/mmm, with a = 3.197 Å, c = 7.811 Å, as DFT relaxed it. It started from the Crystallography Open Database's entry 1010282, which PET-MAD relaxed first."], "structure_relaxed_by_PET_MAD": {"cell_angstrom": [[-2.265, 3.913, 0.0], [-20.282, -11.738, 0.0], [0.0, 0.0, 26.664]], "elements": ["Mo", "Mo", "Mo", "Mo", "Mo", "Mo", "Si", "Si", "Si", "Si", "Si", "Si", "Si", "Si", "Si", "Si", "Si", "Si", "Mo", "Mo", "Mo", "Mo", "Mo", "Mo", "Si", "Si", "Si", "Si", "Si", "Si", "Si", "Si", "Si", "Si", "Si", "Si", "Mo", "Mo", "Mo", "Mo", "Mo", "Mo", "Si", "Si", "Si", "Si", "Si", "Si", "Si", "Si", "Si", "Si", "Si", "Si", "Mo", "Mo", "Mo", "Mo", "Mo", "Mo", "Si", "Si", "Si", "Si", "Si", "Si", "Si", "Si", "Si", "Si", "Si", "Si", "Re", "Re", "Re", "Re", "Re", "Re", "Re", "Re", "Re", "Re", "Re", "Re", "Re", "Re", "Re", "Re", "Re", "Re", "Re", "Re", "Re", "Re", "Re", "Re", "Re", "Re", "Re", "Re", "Re", "Re", "Re", "Re", "Re", "Re", "Re", "Re", "Re", "Re", "Re", "Re", "Re", "Re", "Re", "Re", "Re", "Re", "Re", "Re", "Re", "Re", "Re", "Re", "Re", "Re", "Re", "Re", "Re", "Re", "Re", "Re", "Re", "Re", "Re", "Re"], "positions_angstrom": [[-14.652, -5.869, 5.577], [-12.404, -1.957, 5.577], [-7.891, -1.957, 5.577], [-5.643, 1.956, 5.577], [-21.412, -9.782, 5.577], [-19.164, -5.869, 5.577], [-12.384, -4.556, 5.5], [-10.136, -0.643, 5.5], [-5.623, -0.643, 5.5], [-3.375, 3.269, 5.5], [-19.145, -8.469, 5.5], [-16.897, -4.556, 5.5], [-16.922, -7.181, 5.5], [-12.41, -7.181, 5.5], [-10.161, -3.268, 5.5], [-5.649, -3.268, 5.5], [-3.401, 0.644, 5.5], [-19.17, -11.094, 5.5], [-18.034, -7.826, 7.746], [-13.521, -7.826, 7.746], [-11.273, -3.913, 7.746], [-6.761, -3.913, 7.746], [-4.513, -0.0, 7.746], [0.0, 0.0, 7.746], [-15.768, -6.514, 7.746], [-11.255, -6.514, 7.746], [-9.007, -2.601, 7.746], [-4.494, -2.601, 7.746], [-2.246, 1.312, 7.746], [-18.016, -10.427, 7.746], [-13.54, -5.225, 7.746], [-9.027, -5.225, 7.746], [-6.779, -1.312, 7.746], [-2.266, -1.312, 7.746], [-20.3, -9.137, 7.746], [-15.788, -9.137, 7.746], [-14.662, -5.853, 10.028], [-10.166, -5.832, 9.99], [-7.909, -1.94, 10.029], [-3.38, -1.972, 10.032], [-1.114, 1.923, 10.011], [-16.888, -9.796, 10.027], [-12.423, -4.539, 9.971], [-7.907, -4.544, 10.002], [-5.637, -0.653, 10.012], [-1.116, -0.678, 9.99], [-19.147, -8.496, 10.01], [-14.638, -8.462, 10.016], [-16.903, -7.179, 10.009], [-12.404, -7.151, 10.005], [-10.159, -3.227, 9.974], [-5.655, -3.259, 10.019], [-3.378, 0.636, 10.013], [-19.133, -11.107, 9.993], [-18.014, -7.842, 12.204], [-15.762, -3.87, 12.231], [-11.314, -3.853, 12.11], [-9.085, 0.001, 12.227], [-4.513, -0.017, 12.218], [-2.235, 3.861, 12.146], [-15.785, -6.438, 12.278], [-13.578, -2.447, 12.266], [-9.061, -2.589, 12.304], [-6.741, 1.244, 12.276], [-2.166, 1.189, 12.291], [-20.252, -6.557, 12.334], [-13.516, -5.187, 12.294], [-9.135, -5.094, 12.271], [-6.842, -1.251, 12.276], [-2.253, -1.33, 12.32], [-20.22, -9.263, 12.311], [-15.733, -9.196, 12.27], [-3.041, 2.213, 14.378], [-2.898, 4.943, 14.552], [-5.556, 0.773, 14.616], [-5.411, 3.463, 14.601], [-8.007, -0.703, 14.618], [-7.918, 1.966, 14.314], [-10.54, -2.197, 14.353], [-10.433, 0.519, 14.623], [-13.177, -3.722, 14.338], [-12.996, -0.989, 14.545], [-15.733, -5.167, 14.625], [-15.58, -2.456, 14.626], [-18.242, -6.562, 14.603], [-18.083, -3.916, 14.313], [-20.758, -8.03, 14.417], [-20.641, -5.342, 14.586], [-4.58, 2.067, 16.704], [-4.479, 4.762, 16.7], [-7.147, 0.596, 16.711], [-7.016, 3.268, 16.693], [-9.677, -0.917, 16.706], [-9.498, 1.804, 16.706], [-12.196, -2.376, 16.624], [-12.08, 0.323, 16.682], [-14.714, -3.83, 16.704], [-14.592, -1.128, 16.682], [-17.291, -5.273, 16.71], [-17.164, -2.631, 16.709], [-19.844, -6.763, 16.702], [-19.675, -4.053, 16.683], [-2.084, 3.533, 16.616], [-22.23, -5.514, 16.701], [-2.992, 2.187, 18.939], [-2.856, 4.877, 18.939], [-5.527, 0.72, 18.939], [-5.392, 3.41, 18.939], [-8.062, -0.747, 18.939], [-7.927, 1.943, 18.939], [-10.597, -2.215, 18.939], [-10.462, 0.475, 18.939], [-13.133, -3.682, 18.939], [-12.997, -0.992, 18.939], [-15.668, -5.149, 18.939], [-15.532, -2.459, 18.939], [-18.203, -6.616, 18.939], [-18.068, -3.926, 18.939], [-20.738, -8.084, 18.939], [-20.603, -5.394, 18.939], [-4.637, 2.106, 21.164], [-4.501, 4.796, 21.164], [-7.172, 0.638, 21.164], [-7.036, 3.328, 21.164], [-9.707, -0.829, 21.164], [-9.572, 1.861, 21.164], [-12.242, -2.296, 21.164], [-12.107, 0.394, 21.164], [-14.778, -3.764, 21.164], [-14.642, -1.074, 21.164], [-17.313, -5.231, 21.164], [-17.178, -2.541, 21.164], [-19.848, -6.698, 21.164], [-19.713, -4.008, 21.164], [-2.101, 3.573, 21.164], [-22.248, -5.475, 21.164]]}, "structure_relaxed_by_DFT": {"cell_angstrom": [[-2.265, 3.913, 0.0], [-20.282, -11.738, 0.0], [0.0, 0.0, 26.664]], "elements": ["Mo", "Mo", "Mo", "Mo", "Mo", "Mo", "Si", "Si", "Si", "Si", "Si", "Si", "Si", "Si", "Si", "Si", "Si", "Si", "Mo", "Mo", "Mo", "Mo", "Mo", "Mo", "Si", "Si", "Si", "Si", "Si", "Si", "Si", "Si", "Si", "Si", "Si", "Si", "Mo", "Mo", "Mo", "Mo", "Mo", "Mo", "Si", "Si", "Si", "Si", "Si", "Si", "Si", "Si", "Si", "Si", "Si", "Si", "Mo", "Mo", "Mo", "Mo", "Mo", "Mo", "Si", "Si", "Si", "Si", "Si", "Si", "Si", "Si", "Si", "Si", "Si", "Si", "Re", "Re", "Re", "Re", "Re", "Re", "Re", "Re", "Re", "Re", "Re", "Re", "Re", "Re", "Re", "Re", "Re", "Re", "Re", "Re", "Re", "Re", "Re", "Re", "Re", "Re", "Re", "Re", "Re", "Re", "Re", "Re", "Re", "Re", "Re", "Re", "Re", "Re", "Re", "Re", "Re", "Re", "Re", "Re", "Re", "Re", "Re", "Re", "Re", "Re", "Re", "Re", "Re", "Re", "Re", "Re", "Re", "Re", "Re", "Re", "Re", "Re", "Re", "Re"], "positions_angstrom": [[-14.652, -5.869, 5.577], [-12.404, -1.957, 5.577], [-7.891, -1.957, 5.577], [-5.643, 1.956, 5.577], [-21.412, -9.782, 5.577], [-19.164, -5.869, 5.577], [-12.384, -4.556, 5.5], [-10.136, -0.643, 5.5], [-5.623, -0.643, 5.5], [-3.375, 3.269, 5.5], [-19.145, -8.469, 5.5], [-16.897, -4.556, 5.5], [-16.922, -7.181, 5.5], [-12.41, -7.181, 5.5], [-10.161, -3.268, 5.5], [-5.649, -3.268, 5.5], [-3.401, 0.644, 5.5], [-19.17, -11.094, 5.5], [-18.034, -7.826, 7.746], [-13.521, -7.826, 7.746], [-11.273, -3.913, 7.746], [-6.761, -3.913, 7.746], [-4.513, 0.0, 7.746], [0.0, 0.0, 7.746], [-15.768, -6.514, 7.746], [-11.255, -6.514, 7.746], [-9.007, -2.601, 7.746], [-4.494, -2.601, 7.746], [-2.246, 1.312, 7.746], [-18.016, -10.427, 7.746], [-13.54, -5.225, 7.746], [-9.027, -5.225, 7.746], [-6.779, -1.312, 7.746], [-2.266, -1.312, 7.746], [-20.3, -9.137, 7.746], [-15.788, -9.137, 7.746], [-14.669, -5.86, 10.028], [-10.163, -5.838, 9.975], [-7.899, -1.94, 10.03], [-3.382, -1.964, 10.034], [-1.118, 1.93, 9.983], [-16.896, -9.79, 10.031], [-12.422, -4.542, 9.98], [-7.902, -4.547, 10.012], [-5.634, -0.641, 10.022], [-1.117, -0.672, 9.989], [-19.154, -8.49, 10.015], [-14.64, -8.467, 10.02], [-16.922, -7.177, 10.021], [-12.408, -7.156, 10.012], [-10.162, -3.233, 9.983], [-5.653, -3.264, 10.024], [-3.382, 0.641, 10.013], [-19.144, -11.107, 9.993], [-18.06, -7.831, 12.235], [-15.765, -3.87, 12.247], [-11.303, -3.875, 12.112], [-9.088, -0.003, 12.247], [-4.499, 0.02, 12.242], [-2.254, 3.892, 12.135], [-15.81, -6.438, 12.295], [-13.589, -2.44, 12.273], [-9.057, -2.606, 12.297], [-6.742, 1.256, 12.281], [-2.157, 1.197, 12.27], [-20.3, -6.535, 12.338], [-13.519, -5.196, 12.291], [-9.146, -5.089, 12.274], [-6.834, -1.235, 12.296], [-2.25, -1.292, 12.322], [-20.243, -9.27, 12.285], [-15.753, -9.19, 12.276], [-3.021, 2.164, 14.337], [-2.867, 4.9, 14.58], [-5.56, 0.749, 14.636], [-5.399, 3.445, 14.644], [-7.994, -0.723, 14.641], [-7.917, 1.932, 14.31], [-10.534, -2.221, 14.305], [-10.431, 0.501, 14.66], [-13.149, -3.734, 14.3], [-12.972, -1.025, 14.585], [-15.714, -5.185, 14.645], [-15.557, -2.464, 14.659], [-18.198, -6.561, 14.624], [-18.044, -3.926, 14.309], [-20.722, -8.07, 14.376], [-20.617, -5.356, 14.638], [-4.516, 1.964, 16.689], [-4.423, 4.668, 16.704], [-7.11, 0.498, 16.71], [-6.97, 3.157, 16.681], [-9.63, -1.023, 16.675], [-9.454, 1.708, 16.709], [-12.141, -2.462, 16.603], [-12.033, 0.235, 16.702], [-14.641, -3.922, 16.675], [-14.534, -1.21, 16.702], [-17.219, -5.353, 16.707], [-17.096, -2.716, 16.71], [-19.779, -6.873, 16.68], [-19.59, -4.144, 16.68], [-2.017, 3.431, 16.599], [-22.163, -5.611, 16.709], [-2.971, 2.155, 18.915], [-2.835, 4.845, 18.915], [-5.506, 0.688, 18.915], [-5.371, 3.378, 18.915], [-8.041, -0.779, 18.915], [-7.906, 1.911, 18.915], [-10.576, -2.247, 18.915], [-10.441, 0.443, 18.915], [-13.112, -3.714, 18.915], [-12.976, -1.024, 18.915], [-15.647, -5.181, 18.915], [-15.512, -2.491, 18.915], [-18.182, -6.648, 18.915], [-18.047, -3.958, 18.915], [-20.718, -8.116, 18.915], [-20.582, -5.426, 18.915], [-4.616, 2.074, 21.14], [-4.48, 4.764, 21.14], [-7.151, 0.606, 21.14], [-7.016, 3.296, 21.14], [-9.686, -0.861, 21.14], [-9.551, 1.829, 21.14], [-12.222, -2.328, 21.14], [-12.086, 0.362, 21.14], [-14.757, -3.796, 21.14], [-14.621, -1.106, 21.14], [-17.292, -5.263, 21.14], [-17.157, -2.573, 21.14], [-19.827, -6.73, 21.14], [-19.692, -4.04, 21.14], [-2.08, 3.541, 21.14], [-22.227, -5.507, 21.14]]}, "notes_on_the_results": {"warnings": ["The ceramic itself would cleave for less than the work of adhesion, at 5.11 J/m²."]}, "run_times": ["search of a film's placings with PET-MAD (136 atoms): 72 s on 16 vCPUs (Intel Xeon).", "r²SCAN+rVV10 relaxation of a slab, 5 runs (64 to 136 atoms): 53 to 498 s each on 16 vCPUs (AMD EPYC, Intel Xeon)."]}